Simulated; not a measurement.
{"film": "amorphous Al₂O₃", "guest": "Ga", "charge": "+1", "method": "Plane-wave PAW DFT in our DFT code, at Γ, in fixed periodic cells with one added atom of the guest. Many starts were proposed by a learned potential, and r²SCAN found every structure here, with a cutoff of 330 eV, coarse grids and a held total spin. Energies are single points at those structures, with a free spin and the program's search for lower electronic states, in r²SCAN, r²SCAN+rVV10 and PBEsol at 570 eV, and in HSE06 and DD-PBE0 at 510 eV. (The cutoffs are smooth, and the program's warnings quote their upper ends, 10% higher.) Another method may prefer another site, spin or path than r²SCAN's. DD-PBE0 is PBE0 with 1/ε∞ of exact exchange, here 0.36. A full shell with a wide gap was tested for a magnetic state only in r²SCAN. There is no spin–orbit coupling, and no thermal or zero-point term. A cell's highest filled and lowest empty Kohn–Sham levels are given where they lie at the guest, shifted for its images, which can put them outside the gap.", "cells": "The film is modelled by 6 periodic cells, with no surface, which were chosen from 8 for a low energy and a wide gap. First the learned potential PET-MAD-S 1.6 quenched them from the melt at a median rate of about 60 K/ps, with springs to keep hot anions from pairing. r²SCAN, in an earlier build of our DFT code, then aged each by keeping whichever of over 100 local disturbances lowered it, and r²SCAN+rVV10 relaxed it to zero stress. This record uses 4 of them.", "check_against_measurements": "This film and charge haven't been checked. In the method's main check, which it missed, singly charged ions' barriers in SiO₂ and As₂Se₃ were about a quarter too low. Six looser comparisons were from 56% too low to 31% too high, and four disputed or doubtful measurements were missed by factors of 2 to 9.", "known_errors": "Cells' barriers scatter by a median 21% of their mean. A missed chain leaves a barrier too high, and a missed site too low. Searched twice as hard from another seed, 11 barriers under 2.8 eV moved by a mean of 7% (37% at worst). Higher ones are usually too high: 11 moved by a mean of 12% (39% at worst), mostly downwards. The RPA, at r²SCAN's structures, differed from 113 full shells' barriers by a mean of 4%, and VASP's r²SCAN from 14 barriers by 1%. In cells four times as large, 9 barriers at charge +1 moved by a mean of 1.4%, and 3 other saddles weren't found again. Real films have rarer and deeper traps, and other defects, than a few small cells do.", "film_alone": {"atoms_in_a_cell": {"Al": 44, "O": 66}, "density_g_per_cm3": 3.18, "r²SCAN_permittivity_at_Γ_as_a_median_of_three_cells": {"static": 7.99, "optical": 2.79}, "gap_at_Γ_eV": {"r²SCAN": 4.46, "r²SCAN+rVV10": 4.38, "PBEsol": 3.7, "HSE06": 5.53, "DD-PBE0": 7.41}}, "definitions": "A cell's barrier is the highest top on the lowest chain of hops found that takes the guest from its lowest site to a site at least 10 Å away, and counts from the lowest site. The search, in r²SCAN, pulled the guest from the low sites in many directions, ran elastic bands between some of them, converged the saddles that mattered, and relaxed to both sides of each. The other methods were run only at the first site and r²SCAN's one or two highest tops, so they can miss their own highest. It's that atom's own barrier, with no field and no other defect. The charge is the whole cell's, and the barrier has no correction for its images. The film's strain energy is that of its atoms as they stand, with the guest taken away, over the untouched film. Its lasting change compares the last site with the first, each emptied and relaxed. Two of the film's atoms count as bonded up to 0.33 Å over their covalent radii's sum, unless both are Si, Ge, B or P and they share two or more N, O or C neighbours. A bond is listed as broken or made only if their distance also changes by over 0.5 Å, and a metal's contacts with metals, Si or Ge aren't listed.", "this_charge's_mean_energy_over_the_stablest_at_mid-gap_eV": {"r²SCAN": 0.0, "HSE06": 0.63}, "mean_barrier_eV": {"r²SCAN": 4.27, "r²SCAN+rVV10": 4.28, "PBEsol": 3.88, "HSE06": 4.23, "DD-PBE0": 4.29}, "methods_spread_percent_of_r²SCAN's": 10, "methods_agree_on_the_cells'_order": true, "rates": {"about": "log₁₀ of the rate a second of such a move, from each method's mean barrier, with an assumed prefactor of 10¹³ a second, no field, and the film and the charge unchanged. An error of 0.2 eV is 1.5 powers of ten at 400 °C.", "100 °C": {"r²SCAN": -44.7, "r²SCAN+rVV10": -44.8, "PBEsol": -39.4, "HSE06": -44.1, "DD-PBE0": -44.9, "r²SCAN's_slowest_and_fastest_cells": [-57.2, -28.9]}, "400 °C": {"r²SCAN": -19.0, "r²SCAN+rVV10": -19.0, "PBEsol": -16.0, "HSE06": -18.7, "DD-PBE0": -19.1, "r²SCAN's_slowest_and_fastest_cells": [-25.9, -10.2]}}, "by_cell": {"cell 1": {"search": "18 paths that a learned potential proposed, 458 pulls and 20 bands met 135 sites and 63 converged saddles, in 18,335 force calls, of which the last 4,786 gained little or nothing. It had gone on from a lower site that was found after it first ended.", "barrier_eV": {"r²SCAN": 4.12, "r²SCAN+rVV10": 4.12, "PBEsol": 3.72, "HSE06": 4.08, "DD-PBE0": 4.16}, "r²SCAN": {"lowest_site": {"film's_bonds_changed": {"broken": {"Al–O": 8}, "made": {"Al–O": 7}}, "neighbours_Å": "O 1.86, O 2.12, O 2.36, Al 2.89", "guest's_Bader_charge_e": 0.74, "cell's_moment_μB": 0, "highest_filled_level": {"over_the_film's_valence_edge_eV": 1.19, "share_on_the_guest": 0.44}, "film's_strain_energy_eV": 2.37, "atoms_within_3.6_Å_of_the_guest_xyz": "O -1.31 -0.02 -1.32; O 0.37 1.84 -0.98; O 1.89 -0.18 -1.41; Al -1.37 1.84 -1.62; Al 0.70 -2.07 1.89; O 2.10 -0.99 1.81; Al 2.86 -0.79 0.10; Al -2.71 -1.08 -1.26; O -1.10 -2.17 2.06; O 0.51 -2.65 -1.78; O -2.33 2.23 -0.25; O -2.37 -2.21 0.09; O -2.16 0.50 2.37; Al -2.60 -1.14 1.59; Al 1.46 -1.43 -2.58; Al 2.21 1.58 -1.87; Al 0.95 3.24 -0.06; O 1.43 2.74 1.55; O 3.34 1.00 0.39; O 0.51 -3.40 0.73; O -3.56 -0.15 0.39"}, "highest_top": {"distance_from_the_lowest_site_Å": 4.7, "film's_bonds_changed_since_then": {"broken": {"Al–O": 10}, "made": {"Al–O": 12}}, "neighbours_Å": "O 1.82, O 2.18, O 2.42, Al 2.43, Al 2.54", "guest's_Bader_charge_e": 0.66, "cell's_moment_μB": 0, "highest_filled_level": {"over_the_film's_valence_edge_eV": 0.12, "share_on_the_guest": 0.35}, "lowest_empty_level": {"over_the_film's_valence_edge_eV": 4.05, "share_on_the_guest": 0.38}, "film's_strain_energy_eV": 5.45, "atoms_within_3.6_Å_of_the_guest_xyz": "O 1.55 0.83 -0.48; O 0.89 -1.27 1.53; O 1.06 -1.62 -1.45; Al -1.99 0.96 1.00; Al 1.88 -1.71 0.12; O -2.31 -0.82 1.48; Al 1.29 2.50 -0.89; O -2.53 1.42 -0.77; O -0.73 0.24 3.00; Al -2.36 -2.07 0.28; O -1.11 -2.98 -0.58; O -0.09 2.49 -2.07; O 3.28 -0.74 0.17; O -1.45 2.67 1.57; Al 1.08 -0.28 3.25; Al -0.29 -2.64 -2.18; Al 3.34 0.54 -1.09"}, "hops": [{"top_eV": 1.52, "neighbours_at_the_top_Å": "O 2.15, O 2.23, Al 2.85", "next_site_eV": 0.8, "neighbours_there_Å": "O 2.19, O 2.39", "guest_moves_Å": 1.5, "film's_largest_move_Å": 1.6, "lesser_sites_passed": 2}, {"top_eV": 3.26, "neighbours_at_the_top_Å": "O 1.95, O 2.18, O 2.21, O 2.43, Al 2.75", "next_site_eV": 1.43, "neighbours_there_Å": "O 1.97, O 2.17, O 2.42, Al 2.53", "guest_moves_Å": 5.5, "film's_largest_move_Å": 1.1, "lesser_sites_passed": 1}, {"top_eV": 2.46, "neighbours_at_the_top_Å": "O 2.33, O 2.38, Al 2.53, Al 2.67", "next_site_eV": 1.63, "neighbours_there_Å": "O 2.09, O 2.14, O 2.15, Al 2.61", "guest_moves_Å": 3.0, "film's_largest_move_Å": 1.1, "lesser_sites_passed": 1}, {"top_eV": 4.1, "neighbours_at_the_top_Å": "O 1.82, O 1.91, Al 2.24", "next_site_eV": 1.2, "neighbours_there_Å": "O 2.12, O 2.47", "guest_moves_Å": 4.3, "film's_largest_move_Å": 0.4, "lesser_sites_passed": 2}, {"top_eV": 4.12, "neighbours_at_the_top_Å": "O 1.82, O 2.18, O 2.42, Al 2.43, Al 2.54", "next_site_eV": 1.48, "neighbours_there_Å": "O 1.98, O 2.19, O 2.39, Al 2.51", "guest_moves_Å": 5.2, "film's_largest_move_Å": 0.3, "lesser_sites_passed": 1}, {"top_eV": 3.26, "neighbours_at_the_top_Å": "O 1.95, O 2.18, O 2.21, O 2.43, Al 2.75", "next_site_eV": 0.86, "neighbours_there_Å": "O 2.09, O 2.27, O 2.37", "guest_moves_Å": 6.7, "film's_largest_move_Å": 0.3, "lesser_sites_passed": 1}], "film's_bonds_changed_at_the_end": {"broken": {"Al–O": 6}, "made": {"Al–O": 8}}, "lasting_change_in_the_film_eV": -0.65}}, "cell 2": {"search": "5 paths that a learned potential proposed, 377 pulls and 14 bands met 180 sites and 53 converged saddles, in 18,262 force calls, of which the last 3,145 gained little or nothing.", "barrier_eV": {"r²SCAN": 4.65, "r²SCAN+rVV10": 4.71, "PBEsol": 4.24, "HSE06": 4.57, "DD-PBE0": 4.68}, "r²SCAN": {"lowest_site": {"film's_bonds_changed": {"broken": {"Al–O": 11}, "made": {"Al–O": 10}}, "neighbours_Å": "O 1.92, O 1.93, O 2.15, O 2.43, Al 2.60", "guest's_Bader_charge_e": 0.75, "cell's_moment_μB": 0, "highest_filled_level": {"over_the_film's_valence_edge_eV": 0.08, "share_on_the_guest": 0.32}, "film's_strain_energy_eV": 4.73, "atoms_within_3.6_Å_of_the_guest_xyz": "O -0.37 -1.69 0.84; O 0.80 1.08 1.39; O -1.80 0.24 1.14; O 2.22 -0.91 -0.39; Al -0.26 -0.72 -2.49; Al -2.13 -1.66 0.93; O 2.02 2.05 -0.88; Al -3.05 0.88 0.02; Al 1.59 2.66 0.79; Al 0.79 -2.91 1.35; Al 0.14 1.34 3.02; Al 3.10 0.60 -1.06; Al 1.88 -2.42 -1.30; O 0.92 -2.04 -2.70; O -3.40 -0.92 -0.31; Al 3.08 -0.96 1.48"}, "highest_top": {"distance_from_the_lowest_site_Å": 9.3, "film's_bonds_changed_since_then": {"broken": {"Al–O": 4}, "made": {"Al–O": 6}}, "neighbours_Å": "O 1.91, O 1.98, Al 2.41, O 2.44", "guest's_Bader_charge_e": 0.72, "cell's_moment_μB": 0, "highest_filled_level": {"over_the_film's_valence_edge_eV": 1.53, "share_on_the_guest": 0.38}, "film's_strain_energy_eV": 2.91, "atoms_within_3.6_Å_of_the_guest_xyz": "O -0.96 1.62 -0.27; O 0.03 -1.22 -1.56; Al 1.55 -1.76 -0.57; Al -0.94 1.59 1.58; O 0.94 -1.94 1.15; O 2.43 -0.30 -1.17; Al -0.42 2.08 -1.82; O -0.78 0.17 2.76; O 0.49 1.03 -2.82; Al 0.08 -1.45 2.69; O 0.70 2.11 2.18; O 2.33 2.14 -0.30; Al -0.06 -0.70 -3.31; Al 2.28 2.09 1.43; Al -0.64 -2.88 -1.82; O -1.99 -2.91 -0.70"}, "hops": [{"top_eV": 2.96, "neighbours_at_the_top_Å": "O 1.86, O 1.95, Al 2.50", "next_site_eV": 0.87, "neighbours_there_Å": "O 2.00, O 2.02, O 2.15, Al 2.82", "guest_moves_Å": 0.5, "film's_largest_move_Å": 1.0, "lesser_sites_passed": 4}, {"top_eV": 2.03, "neighbours_at_the_top_Å": "O 2.07, O 2.20, Al 2.56, Al 2.64", "next_site_eV": 1.1, "neighbours_there_Å": "O 1.94, O 2.10, O 2.22, Al 2.60", "guest_moves_Å": 2.4, "film's_largest_move_Å": 0.8, "lesser_sites_passed": 2}, {"top_eV": 4.64, "neighbours_at_the_top_Å": "O 1.86, O 2.02, Al 2.35, O 2.47", "next_site_eV": 2.09, "neighbours_there_Å": "O 1.98, O 1.99, O 2.07, Al 2.60, Al 3.03", "guest_moves_Å": 5.2, "film's_largest_move_Å": 1.1, "lesser_sites_passed": 2}, {"top_eV": 3.31, "neighbours_at_the_top_Å": "O 1.83, O 2.27, Al 2.56, Al 2.77", "next_site_eV": 1.59, "neighbours_there_Å": "O 1.99, O 2.12, O 2.44, O 2.48, Al 2.82", "guest_moves_Å": 4.6, "film's_largest_move_Å": 1.1, "lesser_sites_passed": 3}, {"top_eV": 4.33, "neighbours_at_the_top_Å": "O 1.84, Al 2.68, Al 2.72", "next_site_eV": 0.91, "neighbours_there_Å": "O 1.96, O 2.07, Al 3.01", "guest_moves_Å": 4.7, "film's_largest_move_Å": 1.3, "lesser_sites_passed": 3}, {"top_eV": 4.65, "neighbours_at_the_top_Å": "O 1.91, O 1.98, Al 2.41, O 2.44", "next_site_eV": 3.28, "neighbours_there_Å": "O 1.82, O 1.95, O 2.12, Al 2.27", "guest_moves_Å": 5.5, "film's_largest_move_Å": 1.0, "lesser_sites_passed": 1}], "film's_bonds_changed_at_the_end": {"broken": {"Al–O": 9}, "made": {"Al–O": 7}}, "lasting_change_in_the_film_eV": -0.4}}, "cell 3": {"search": "4 paths that a learned potential proposed, 367 pulls and 18 bands met 123 sites and 36 converged saddles, in 14,715 force calls, of which the last 5,187 gained little or nothing.", "barrier_eV": {"r²SCAN": 3.1, "r²SCAN+rVV10": 3.1, "PBEsol": 2.88, "HSE06": 3.12, "DD-PBE0": 3.23}, "r²SCAN": {"lowest_site": {"film's_bonds_changed": {"broken": {"Al–O": 3}, "made": {"Al–O": 4}}, "neighbours_Å": "O 1.90, O 2.07, O 2.43, Al 2.55", "guest's_Bader_charge_e": 0.71, "cell's_moment_μB": 0, "highest_filled_level": {"over_the_film's_valence_edge_eV": 0.72, "share_on_the_guest": 0.42}, "film's_strain_energy_eV": 2.38, "atoms_within_3.6_Å_of_the_guest_xyz": "O 0.40 -1.85 0.15; O -1.76 -0.68 0.85; O -1.35 -0.44 -1.97; O 1.82 -0.07 1.74; Al -1.11 2.28 0.31; Al -1.06 -2.43 1.10; O -0.71 1.86 2.09; O 1.29 -1.49 -2.25; Al -2.62 -1.22 -0.92; O 2.72 0.85 -1.19; Al 3.09 0.32 0.52; Al 0.75 1.11 2.87; O -1.80 2.25 -1.37; Al 0.82 -2.98 -1.15; Al -0.28 -1.45 -3.03; Al -1.73 1.14 -2.71; O 0.29 3.40 -0.01; Al 1.43 -1.59 2.67; O 0.12 -0.50 3.47; O -2.15 -2.80 -0.42"}, "highest_top": {"distance_from_the_lowest_site_Å": 9.6, "film's_bonds_changed_since_then": {"broken": {"Al–O": 4}, "made": {"Al–O": 5}}, "neighbours_Å": "O 1.87, O 2.17, O 2.35, Al 2.48", "guest's_Bader_charge_e": 0.67, "cell's_moment_μB": 0, "highest_filled_level": {"over_the_film's_valence_edge_eV": 1.23, "share_on_the_guest": 0.36}, "film's_strain_energy_eV": 3.16, "atoms_within_3.6_Å_of_the_guest_xyz": "O -0.14 1.85 0.27; O 1.28 -0.07 -1.76; O 0.73 -0.22 2.22; Al -1.33 -2.03 0.51; Al 0.84 1.62 1.85; Al 0.08 -1.40 -2.24; O -1.51 -1.81 -1.39; O 0.29 -2.57 1.05; O 2.27 1.49 0.68; O -2.04 -0.86 1.76; Al 2.00 1.89 -1.07; Al -1.77 2.54 0.37; Al 1.77 -2.64 0.00; Al -0.92 -0.19 3.10; O -0.72 1.64 2.82; O -3.04 1.36 0.49; O 0.87 -2.88 -1.59; O 0.78 2.58 -2.19; Al 1.08 -2.06 2.71"}, "hops": [{"top_eV": 2.77, "neighbours_at_the_top_Å": "O 1.90, O 2.19, O 2.43, Al 2.70, Al 2.74", "next_site_eV": 1.66, "neighbours_there_Å": "O 1.85, O 2.03, O 2.22, O 2.41, Al 2.53, Al 2.64", "guest_moves_Å": 1.9, "film's_largest_move_Å": 1.6, "lesser_sites_passed": 2}, {"top_eV": 2.99, "neighbours_at_the_top_Å": "O 1.80, O 2.22, Al 2.36, O 2.39, Al 2.91", "next_site_eV": 2.75, "neighbours_there_Å": "O 1.86, O 2.02, O 2.10, Al 2.40, O 2.43", "guest_moves_Å": 2.1, "film's_largest_move_Å": 0.8}, {"top_eV": 2.97, "neighbours_at_the_top_Å": "O 1.88, O 2.01, O 2.30, Al 2.57", "next_site_eV": 1.64, "neighbours_there_Å": "O 1.82, O 1.96, Al 2.51", "guest_moves_Å": 1.5, "film's_largest_move_Å": 1.3, "lesser_sites_passed": 2}, {"top_eV": 1.81, "neighbours_at_the_top_Å": "O 1.93, O 2.11, O 2.42", "next_site_eV": 0.77, "neighbours_there_Å": "O 1.93, O 2.12, Al 2.83", "guest_moves_Å": 2.2, "film's_largest_move_Å": 0.9}, {"top_eV": 1.28, "neighbours_at_the_top_Å": "O 2.01, O 2.40, O 2.46", "next_site_eV": 0.72, "neighbours_there_Å": "O 1.96, O 2.32", "guest_moves_Å": 0.4, "film's_largest_move_Å": 1.2, "lesser_sites_passed": 1}, {"top_eV": 3.1, "neighbours_at_the_top_Å": "O 1.87, O 2.17, O 2.35, Al 2.48", "next_site_eV": 2.47, "neighbours_there_Å": "O 1.94, O 2.04, O 2.10, Al 2.61, Al 2.68, Al 2.89", "guest_moves_Å": 5.2, "film's_largest_move_Å": 0.9, "lesser_sites_passed": 2}], "film's_bonds_changed_at_the_end": {"broken": {"Al–O": 6}, "made": {"Al–O": 7}}, "lasting_change_in_the_film_eV": -0.32}}, "cell 4": {"search": "23 paths that a learned potential proposed, 1005 pulls and 29 bands met 284 sites and 112 converged saddles, in 38,519 force calls, of which the last 5,952 gained little or nothing. It had gone on from a lower site that was found after it first ended.", "barrier_eV": {"PBEsol": 4.68, "HSE06": 5.14, "DD-PBE0": 5.08}, "r²SCAN": {"lowest_site": {"film's_bonds_changed": {"broken": {"Al–O": 15}, "made": {"Al–O": 18}}, "neighbours_Å": "O 2.10, O 2.26, O 2.41", "guest's_Bader_charge_e": 0.8, "cell's_moment_μB": 0, "highest_filled_level": {"over_the_film's_valence_edge_eV": 1.22, "share_on_the_guest": 0.54}, "film's_strain_energy_eV": 1.62, "atoms_within_3.6_Å_of_the_guest_xyz": "O -1.24 1.25 -1.15; O -0.55 -1.03 -1.93; O 2.35 -0.17 -0.48; Al -2.09 0.03 -2.12; O -3.00 0.13 0.76; O -0.01 2.61 1.85; O 1.38 0.57 -2.97; Al 0.11 -2.73 -2.12; Al 2.69 -0.50 -2.14; O -1.27 -0.20 3.25; Al 1.51 2.15 2.34; O 1.44 0.60 3.15; Al 3.46 0.54 0.62"}, "highest_top": {"distance_from_the_lowest_site_Å": 8.7, "film's_bonds_changed_since_then": {"broken": {"Al–O": 6}, "made": {"Al–O": 5}}, "neighbours_Å": "O 1.85, O 1.90, O 2.14, Al 2.39", "guest's_Bader_charge_e": 0.69, "cell's_moment_μB": 0, "highest_filled_level": {"over_the_film's_valence_edge_eV": 0.34, "share_on_the_guest": 0.35}, "lowest_empty_level": {"over_the_film's_valence_edge_eV": 3.82, "share_on_the_guest": 0.22}, "film's_strain_energy_eV": 5.92, "atoms_within_3.6_Å_of_the_guest_xyz": "O 1.81 0.37 0.18; O 0.15 -1.84 0.44; O -0.38 0.08 2.11; Al -2.31 0.43 0.44; Al 1.61 1.97 -0.61; O -2.35 -1.19 -0.22; Al 0.64 -1.38 2.17; O 0.36 2.54 0.68; O 0.07 2.44 -1.71; Al -1.69 -2.31 1.01; Al -1.16 2.82 -0.25; O -2.44 1.69 -0.76; O -1.09 -0.16 -2.92; Al 2.97 -0.98 0.45; Al -2.30 -1.06 -1.98; O 2.35 -1.57 2.13; Al -0.90 1.62 -3.02"}, "hops": [{"top_eV": 4.51, "neighbours_at_the_top_Å": "O 1.94, O 2.10, O 2.14, O 2.30, Al 2.50", "next_site_eV": 3.13, "neighbours_there_Å": "O 1.93, O 2.00, O 2.25, O 2.25, Al 2.46", "guest_moves_Å": 5.7, "film's_largest_move_Å": 1.1, "lesser_sites_passed": 1}, {"top_eV": 4.66, "top_is": "the highest point of a pull or a band, as no saddle converged", "neighbours_at_the_top_Å": "O 1.86, O 2.21, Al 2.35", "next_site_eV": 3.29, "neighbours_there_Å": "O 2.09, O 2.12, O 2.13, O 2.16, O 2.23, Al 2.46", "guest_moves_Å": 2.3, "film's_largest_move_Å": 2.1, "lesser_sites_passed": 2}, {"top_eV": 4.68, "neighbours_at_the_top_Å": "O 1.94, O 2.21, Al 2.40", "next_site_eV": 4.1, "neighbours_there_Å": "O 1.98, O 2.07, O 2.23, O 2.27, Al 2.41", "guest_moves_Å": 2.8, "film's_largest_move_Å": 1.2, "lesser_sites_passed": 1}, {"top_eV": 4.93, "top_is": "the highest point of a pull or a band, as no saddle converged", "neighbours_at_the_top_Å": "O 1.87, O 1.94, O 2.08, Al 2.38", "next_site_eV": 4.5, "neighbours_there_Å": "O 1.87, O 1.87, O 2.03, O 2.26, Al 2.38", "guest_moves_Å": 0.5, "film's_largest_move_Å": 1.9}, {"neighbours_at_the_top_Å": "O 1.85, O 1.90, O 2.14, Al 2.39", "next_site_eV": 3.38, "neighbours_there_Å": "O 1.90, O 2.16, Al 2.77", "guest_moves_Å": 2.4, "film's_largest_move_Å": 1.4}, {"top_eV": 4.48, "neighbours_at_the_top_Å": "O 1.85, O 2.00, O 2.09, Al 2.41", "next_site_eV": 1.99, "neighbours_there_Å": "O 1.88, O 1.88, O 2.23, Al 2.38", "guest_moves_Å": 2.0, "film's_largest_move_Å": 2.3, "lesser_sites_passed": 1}], "film's_bonds_changed_at_the_end": {"broken": {"Al–O": 9}, "made": {"Al–O": 7}}, "lasting_change_in_the_film_eV": 1.7}}}, "doubts": ["Some of these results are doubtful; see the notes after them."], "notes_on_the_results": {"doubts": ["In cell 4 the guest leaves the film damaged, so a lower way probably exists, which may be a collective one."]}, "run_times": ["further relaxations at one charge, in r²SCAN at the searches' cutoff, in our DFT code, 4 runs (111 atoms): 439 to 919 s each on 8 vCPUs (AMD EPYC, Intel Xeon).", "a stretch of the search for hops, in r²SCAN at the searches' cutoff, in our DFT code, 14 runs (111 atoms): 407 to 7,411 s each on 8 vCPUs (AMD EPYC, Intel Xeon).", "searches for saddles and their ends with a learned potential, and not DFT, 12 runs (111 atoms): 178 to 756 s each on one shared H100.", "saddles from proposed paths, in r²SCAN at the searches' cutoff, in our DFT code, 4 runs (111 atoms): 777 to 1,631 s each on 8 vCPUs (AMD EPYC).", "bands that could complete a lower chain, in r²SCAN at the searches' cutoff, in our DFT code, 7 runs (111 atoms): 27 to 58 s each on one H100.", "relaxations of the film with the guest taken out, in r²SCAN at the searches' cutoff, in our DFT code, 6 runs (110 atoms): 77 to 273 s each on 4 vCPUs (AMD EPYC, AMD EPYC 9755).", "single points in r²SCAN, with the search for lower states, in our DFT code, 18 runs (110 to 111 atoms): 38 to 286 s each on 8 vCPUs (AMD EPYC, AMD EPYC 9755).", "a stretch of the search for hops, in r²SCAN at the searches' cutoff, in our DFT code, 7 runs (111 atoms): 273 to 787 s each on one H100.", "saddles from proposed paths, in r²SCAN at the searches' cutoff, in our DFT code, 2 runs (111 atoms): 198 to 199 s each on one H100.", "single points in r²SCAN, then r²SCAN+rVV10, then PBEsol, with the search for lower states, in our DFT code, 11 runs (111 atoms): 55 to 88 s each on 8 vCPUs (AMD EPYC, AMD EPYC 9755).", "single points in HSE06, then DD-PBE0, with the search for lower states, in our DFT code, 6 runs (111 atoms): 13 to 28 s each on one H100.", "single points in HSE06, then DD-PBE0, with the search for lower states, in our DFT code, 5 runs (111 atoms): 12 to 16 s each on one H200."]}